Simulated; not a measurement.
{"formula": "Sb", "space_group": "R-3m", "property": "the thermal expansion, the Grüneisen parameter, and the volume and bulk modulus when warm", "method": {"name": "quasi-harmonic phonons, starting from the crystal as relaxed in r²SCAN+rVV10", "program": "The DFT code; the learned potential PET-OMAD; the learned potential PET-MAD; the learned potential PET-OMat", "settings": {"functional": "r2SCAN", "axes": false}, "run_in": "r²SCAN+rVV10", "by_quantity": ["bulk modulus: r²SCAN+rVV10, Reuss's bound at 300 K", "Grüneisen parameter: r²SCAN+rVV10, quasi-harmonic to first order, at 300 K", "heat capacity: r²SCAN+rVV10, quasi-harmonic to first order, at constant pressure, with the electrons' part, if any, at 300 K", "linear thermal expansion: r²SCAN+rVV10, quasi-harmonic to first order, at 300 K; a mean over directions", "mean linear thermal expansion: r²SCAN+rVV10, quasi-harmonic to first order; a mean over directions"], "in_general": "Phonons at a few wavevectors are calculated with the crystal pulled and pushed, after relaxing it in the chosen functional. Grüneisen's relation gives the expansion, at the volume of 0 K. Further anharmonicity and magnetic disorder are left out. For 50 simple crystals at 300 K, PBEsol and r²SCAN were typically 5–10% off measurement, and one time in ten a quarter off (Adachi, 2009; Corruccini and Gniewek, 1961; others). The DFT code gives the forces and stresses. Our own scripts take the compliance and the phonons by finite differences, and sum over the modes. Learned potentials, on structures that they relaxed, usually guide the choice of wavevectors and swelling.", "caveats": ["Learned potentials only chose its wavevectors and screened its stability.", "Here the full approximation takes each frequency as a straight line in the strain. In our test on seven cubic crystals, a fifth to a third of its rise over the first-order value came from that simplification.", "This first-order formula was chosen here over the full quasi-harmonic one because it matched measured expansions better, and this crystal may have been among those compared."]}, "caution": "Some of these results are doubtful; see the notes after them.", "structure": {"cell": {"a": 4.328, "c": 11.342}, "sites": [["Sb", "6c", 0, 0, 0.2333]], "relaxed_in": "r²SCAN+rVV10", "starting_structure": "a measured one from the Crystallography Open Database"}, "values": {"mean_linear_thermal_expansion_at_300_K_by_r²SCAN+rVV10_in_10⁻⁶/K": 11.9, "mean_linear_thermal_expansion_from_300_to_1000_K_by_r²SCAN+rVV10_in_10⁻⁶/K": 11.8, "mean_Grüneisen_parameter_at_300_K_by_r²SCAN+rVV10": 0.93, "thermal_pressure_coefficient_at_300_K_by_r²SCAN+rVV10_in_MPa/K": 1.23, "Reuss_bulk_modulus_at_300_K_by_r²SCAN+rVV10_in_GPa": "32.1 (and 35.0 at 0 K without vibrations)", "heat_capacity_at_constant_pressure_at_300_K_by_r²SCAN+rVV10_in_J/(K·mol_of_atoms)": 24.7, "volume_at_300_K_with_vibrations_by_r²SCAN+rVV10_in_Å³_per_atom": "31.0 (and 30.66 without them)", "mean_linear_thermal_expansion_at_300_K_in_the_full_quasi-harmonic_approximation_by_r²SCAN+rVV10_in_10⁻⁶/K": 13.4, "share_of_the_positive_part_of_the_expansion_at_300_K_that_modes_with_a_negative_Grüneisen_parameter_cancel_by_r²SCAN+rVV10_in_%": 3}, "notes_on_the_results": {"notes": ["Thermal expansion, quasi-harmonic to first order, in the DFT code with r²SCAN+rVV10. The phonons are frozen waves at the 13 distinct wavevectors of a superlattice 17.3 Å across, in supercells of up to 8 atoms, with the crystal pulled and pushed by up to 0.8%. The modes that bend and part the layers lie in a small part of the zone, so our own scripts interpolate the force constants to a dense mesh, leaving out the long-range field of any polar mode. A superlattice 8.7 Å across was passed over, since it differs too much from the next. As a check, a set that samples the zone more coarsely (the 8 distinct wavevectors of a superlattice 12.5 Å across, in supercells of up to 8 atoms) gives a mean coefficient of 11.7 × 10⁻⁶/K and a mean Grüneisen parameter of 0.91.", "At 300 K the mean linear coefficient is 11.9 × 10⁻⁶/K. The mean coefficient is 11.0 at 100 K, 11.8 at 200 K, 11.9 at 400 K, 11.8 at 500 K, 11.8 at 700 K, 11.6 at 1000 K and 11.4 at 1300 K, and averages 11.8 from 300 to 1000 K. The modes and the stiffness are kept as at 0 K, so a real crystal's coefficient usually rises further when hot.", "At 300 K the coefficient is the mean Grüneisen parameter, 0.93, times the heat capacity, 1.32 J/(K cm³), over three times the bulk modulus, 34.5 GPa by Reuss's bound, all at the volume that zero-point motion gives at 0 K. The first two multiply to the thermal pressure coefficient, by which the pressure rises at fixed volume: 1.23 MPa/K. The full quasi-harmonic approximation, which lets the crystal soften as it swells, gives 13.4 × 10⁻⁶/K, which is no surer. Here the full approximation takes each frequency as a straight line in the strain. In our test on seven cubic crystals, a fifth to a third of its rise over the first-order value came from that simplification.", "The lowest third of the modes, at 55 cm⁻¹ on average, have a Grüneisen parameter of 1.48, and add 6.4 × 10⁻⁶/K to the mean coefficient. For the middle third (104 cm⁻¹) those are 1.11 and 4.7, and for the highest (146 cm⁻¹) 0.22 and 0.9. In the coarser set of wavevectors the parameters differ from these by up to 0.15, and the frequencies by up to 3%. The electrons add −0.2 × 10⁻⁶/K to the mean coefficient. Modes with a negative Grüneisen parameter cancel 3% of what the rest adds. In the coarser set that share is 7%.", "Zero-point motion changes the static crystal's volume by +0.19%, and warming to 300 K by a further +0.91%, which makes 31.00 Å³ per atom. That takes the bulk modulus from the static crystal's 35.0 GPa to 32.1. The heat capacity at 300 K is 24.5 J/(K·mol of atoms) at constant volume, and 24.7 at constant pressure. Of each, 0.1 is the electrons'.", "The calculated modes' frequencies follow, in cm⁻¹ at the volume of 0 K, with each one's Grüneisen parameter under an even pressure in brackets. At Γ: 2 × 99 (−3.16), 144 (−1.53). At q = (0, 0, 3/4): 2 × 42 (3.95), 52 (4.62), 2 × 143 (0.20), 168 (0.11). At q = (0, 0, 3/2): 2 × 60 (4.37), 77 (5.02), 2 × 151 (0.12), 169 (0.07). At q = (1/4, 0, 1/4): 50 (2.79), 51 (1.86), 73 (1.19), 139 (0.39), 144 (0.30), 158 (0.30). At q = (0, 1/4, 1/2): 37 (0.01), 37 (1.27), 78 (2.22), 119 (−0.26), 142 (−0.39), 147 (0.09). At q = (0, 1/4, 5/4): 47 (2.41), 56 (1.61), 63 (3.80), 134 (0.04), 136 (0.21), 156 (0.25). At q = (1/4, 0, 1): 49 (0.75), 63 (3.02), 80 (3.09), 133 (0.13), 144 (0.15), 159 (0.11). At q = (1/2, 0, 1/2): 73 (2.39), 85 (2.88), 90 (1.87), 143 (0.28), 145 (0.48), 158 (0.22). At q = (0, 1/2, 1/4): 57 (1.26), 67 (1.82), 78 (1.04), 133 (0.25), 137 (0.58), 153 (0.14). At q = (0, 1/2, 1): 48 (0.07), 51 (−0.26), 67 (−0.97), 110 (0.22), 127 (1.01), 133 (−0.56). At q = (1/4, 1/4, 3/4): 60 (1.20), 69 (1.42), 77 (1.30), 132 (0.31), 139 (0.38), 148 (0.49). At q = (1/4, 1/4, 0): 54 (0.15), 80 (2.00), 88 (1.72), 129 (−0.01), 144 (0.33), 147 (0.29). At q = (1/4, 1/4, 3/2): 59 (0.13), 64 (−0.33), 79 (2.26), 126 (0.53), 131 (0.54), 146 (0.27). Here q is in the reciprocal axes of the conventional cell.", "In DFT the crystal is stable at the wavevectors that were calculated, at the volume that it has at rest, and hasn't been tested elsewhere. The electrons are smeared by 0.25 eV, which can hide an instability that comes from states near the Fermi level. The crystal is stable throughout the zone in the learned potentials PET-OMAD, PET-MAD and PET-OMat, on structures that the potentials relaxed and DFT didn't. Left out are defects, melting and other changes of phase, and any anharmonicity beyond the modes' shift with strain. In our test in r²SCAN+rVV10 on four simple layered crystals, none of them a halide, the mean coefficient was up to 15% off the measured one, and an axis's up to a third."], "on_the_method": {"caveats": ["The crystal is stable throughout the zone in the learned potentials PET-OMAD, PET-MAD and PET-OMat, on structures that the potentials relaxed and DFT didn't. Left out are defects, melting and other changes of phase, and any anharmonicity beyond the modes' shift with strain. In our test in r²SCAN+rVV10 on four simple layered crystals, none of them a halide, the mean coefficient was up to 15% off the measured one, and an axis's up to a third."]}}, "run_times": {"this_calculation": ["The learned potential PET-OMAD, relaxation, and quasi-harmonic phonons in supercells (2-atom unit cell): 29 s on 4 vCPUs (AMD EPYC).", "The learned potential PET-MAD, relaxation, and quasi-harmonic phonons in supercells (2-atom unit cell): 32 s on 4 vCPUs (AMD EPYC).", "The learned potential PET-OMat, relaxation, and quasi-harmonic phonons in supercells (2-atom unit cell): 27 s on 4 vCPUs (AMD EPYC).", "r²SCAN+rVV10 single point, 28 runs: from 18 s (2 atoms, 3,584 k-points) to 88 s (4 atoms, 240 k-points) on 4 vCPUs, summing to 23 min.", "r²SCAN+rVV10 single point, 52 runs (8 atoms): from 24 s (112 k-points) to 96 s (128 k-points) on 16 vCPUs, summing to 41 min.", "Together these used 12 vCPU-hours."]}}